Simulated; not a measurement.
{"material": "amorphous SiO₂/largely crystalline HfO₂ with an oxide layer of 75% Dy and 25% Cs", "family": "dipole layers between amorphous silica and largely crystalline hafnia", "design": {"dopant": "Dy", "codopant": "Cs", "share": 25}, "added_cations_1e14_per_cm2": {"Cs": 1.81, "Dy": 5.44}, "method": "Learned potentials made this structure. NEP89 quenched the two films, and PET-MAD relaxed them, and then, with every mass set to 25 u, melted the middle of the stack at 5000 K, held it at 3200 K for 4.5 ps, cooled it to 1400 K in 9 ps and then to 100 K, and relaxed it. r²SCAN in our DFT code at 500 eV (PAW, Γ point, dipole correction) then relaxed it for up to 12 steps, towards 0.12 eV/Å. Atoms tagged 0 stayed where the potentials put them, and those tagged 2 moved as one body. The undoped stacks' and crystalline oxides' values were calculated beforehand in our DFT code, with the same PAW files. A threshold shift is the vacuum step of a blank, which is the same stack with a layer of HfO₂, less this stack's. The learned potential is poor for open 4f shells, so it melted Y in place of Dy, and only the DFT relaxation tells the two apart. There Dy is trivalent, with its 4f electrons held in the core, so their levels are left out of the gap.", "check_against_measurements": "This method missed its check: for six elements, differences between mean shifts were 0.32 V off, where 0.25 was allowed and predicting no change gives 0.44. That supports a large change's direction, and not its size. The other quantities are unchecked. No measured shift was compared for Cs. Measured with Dy alone, in other stacks: about −0.25 V from a 1 nm cap, of which an unknown share reached the interface (Van Elshocht et al., Journal of Vacuum Science and Technology B 27, 209, 2009).", "limits": "There is no silicon channel, gate metal or fixed charge, and the layer was put at the interface by hand. The potentials have no explicit long-range electrostatics. PET-MAD's energies favour large dipoles more than r²SCAN's do, so it probably exaggerates differences between layers. The slab's free faces can set its gap. The melt's height is fixed by an assumed volume for each oxide, which the added thickness mostly repeats.", "note": "This is one small glass. Its step scatters from glass to glass by 0.6 to 1.2 V, depending on the layer, so only the mean of many is a prediction. A state's shares are as our DFT code divides it among the atoms, and another division would give other shares.", "caution": "Some of these results are doubtful; see the notes after them.", "zero_of_the_shifts": "The blank only adds HfO₂ to HfO₂, which should shift nothing, yet its vacuum step lies 0.26 ± 0.05 V from that of the stack with no layer, for an unknown cause. So the zero of these shifts is unsure by about that much, and those from the blank were mostly more negative than the measured ones.", "threshold_shift_of_all_cells_V": {"mean": -0.76, "standard_error": 0.079, "cells": 125, "mean_from_the_stack_with_no_layer": -0.489}, "r2SCAN": {"vacuum_step_hafnia_less_silica_eV": 0.899, "slab_gap_eV": 3.227, "highest_filled_state_shares": {"O": 0.96, "Si": 0.0, "Hf": 0.04, "Cs": 0.0, "Dy": 0.0}, "lowest_empty_state_shares": {"O": 0.7, "Si": 0.26, "Hf": 0.01, "Cs": 0.02, "Dy": 0.01}, "threshold_shift_V": -2.724, "largest_force_left_eV_per_angstrom": 0.266, "dopants": {"Cs": {"effective_coordination_number": 8.37, "oxygen_bond_angstrom": 3.213, "share_of_its_oxygens_on_Si": 0.78, "share_of_its_oxygens_on_Hf": 0.28}, "Dy": {"effective_coordination_number": 5.54, "oxygen_bond_angstrom": 2.286, "share_of_its_oxygens_on_Si": 0.37, "share_of_its_oxygens_on_Hf": 0.81}}, "Si_O_Si_bridges": 43, "oxygens_on_one_Si": 10, "O_O_bonds": 0}, "structure_from_the_learned_potentials": {"cell_angstrom": [10.5, 10.5, 30.0], "elements": "O Si O O O O O O Si Si O O O Si O O O Si O O Si O O O Si Si O Si Si Si Si O O O O O O Si Si O Si O Si O O O O O Si Si O O O Si O O O Si O O Si O Si O O Si Si O O O O O Hf O O O Hf O O O O O O O O O Hf O Hf O O O O O O O Hf O O O O O Hf O Hf O O O Hf O Hf Hf Hf O O O Hf O Hf Hf O O O Hf Hf O Hf O Hf O O Hf O O O Hf O Hf Hf Hf O Hf O O Cs O O O O Dy Dy Dy O O Dy Dy O O O Dy O Cs", "tags": "110000110001111101010001101100011000100010010101110001001001010101101000212111222211222212122122111221111212222212121111211221222122111112122111111111111111111111", "positions_angstrom": [[1.197, 4.658, 11.739], [0.688, 1.283, 9.573], [7.84, 9.416, 5.937], [8.157, 5.403, 7.726], [1.144, 0.239, 6.183], [3.814, 4.537, 5.924], [7.959, 9.521, 10.203], [6.353, 0.902, 10.118], [5.002, 1.686, 6.459], [2.759, 5.348, 6.886], [5.724, 2.92, 5.713], [4.909, 1.778, 12.748], [5.55, 8.746, 10.495], [4.338, 0.579, 13.703], [6.221, 4.058, 12.77], [7.566, 7.052, 10.846], [7.448, 3.324, 9.234], [10.276, 3.933, 11.203], [1.737, 1.59, 8.305], [3.107, 10.424, 12.798], [8.158, 5.497, 6.098], [0.932, 2.723, 5.985], [3.029, 6.828, 6.305], [9.454, 4.849, 10.098], [0.354, 0.571, 15.104], [9.995, 9.21, 8.989], [10.037, 8.346, 10.411], [2.25, 3.916, 12.766], [6.322, 9.556, 6.503], [4.019, 7.942, 6.921], [8.679, 4.283, 8.776], [5.27, 5.959, 10.276], [8.52, 8.562, 12.717], [1.177, 5.092, 6.785], [6.14, 9.698, 8.12], [0.122, 8.522, 5.94], [2.095, 2.332, 12.506], [4.744, 5.787, 8.783], [5.435, 4.437, 6.168], [9.903, 0.354, 9.038], [5.961, 7.232, 11.06], [5.652, 0.36, 5.842], [0.051, 3.935, 6.563], [5.407, 7.193, 12.553], [9.838, 3.474, 7.958], [5.152, 3.102, 10.411], [8.956, 8.503, 7.976], [1.42, 0.424, 10.809], [1.748, 0.769, 12.396], [6.145, 2.337, 9.382], [4.578, 7.365, 8.357], [5.369, 8.294, 6.089], [9.338, 4.465, 5.609], [8.56, 8.329, 11.154], [8.583, 6.984, 5.698], [2.973, 9.179, 6.83], [0.188, 2.597, 10.347], [1.333, 9.26, 6.787], [5.412, 1.902, 8.004], [3.812, 4.277, 12.29], [9.041, 8.372, 6.354], [5.446, 10.056, 14.306], [1.845, 1.586, 6.686], [9.433, 5.101, 15.674], [5.596, 4.886, 7.73], [5.086, 3.217, 12.027], [6.466, 9.85, 9.697], [3.397, 1.702, 6.276], [0.583, 0.397, 13.449], [3.217, 5.222, 8.469], [0.969, 8.95, 8.344], [6.674, 5.241, 5.469], [6.4, 7.784, 24.105], [9.544, 0.668, 18.349], [10.356, 6.046, 24.478], [4.268, 8.807, 16.921], [6.343, 3.676, 17.143], [4.935, 4.367, 15.633], [2.298, 9.542, 24.525], [5.103, 9.534, 24.474], [2.616, 4.287, 22.701], [10.397, 4.298, 22.515], [8.973, 8.139, 18.403], [1.514, 3.982, 17.428], [2.299, 6.036, 24.519], [7.872, 0.788, 22.714], [6.398, 0.785, 24.101], [7.544, 9.538, 24.531], [4.714, 4.368, 20.279], [10.403, 0.789, 22.518], [5.072, 2.143, 17.235], [10.348, 2.549, 24.469], [2.622, 0.787, 22.71], [1.341, 1.35, 20.054], [5.153, 7.779, 22.516], [7.875, 7.792, 22.72], [8.638, 9.854, 17.095], [3.316, 0.382, 18.128], [9.184, 9.569, 20.868], [5.146, 4.284, 22.509], [2.292, 2.541, 24.52], [3.728, 1.162, 15.103], [4.892, 0.187, 16.648], [1.141, 8.887, 19.57], [3.158, 0.808, 20.047], [10.405, 7.803, 22.525], [0.586, 7.073, 17.028], [7.869, 4.293, 22.708], [3.737, 6.036, 22.992], [7.54, 2.538, 24.52], [8.987, 6.042, 23.004], [1.149, 4.29, 24.098], [8.784, 6.519, 16.95], [5.152, 0.78, 22.513], [3.527, 9.471, 20.807], [5.102, 6.03, 24.47], [2.616, 7.659, 20.406], [1.066, 9.811, 15.818], [9.878, 7.8, 20.197], [1.205, 5.727, 18.265], [5.097, 2.537, 24.467], [1.004, 6.418, 20.205], [6.602, 4.547, 20.164], [1.154, 7.792, 24.108], [1.149, 0.791, 24.103], [3.768, 6.038, 20.864], [3.738, 9.537, 22.997], [7.544, 6.035, 24.529], [8.982, 2.542, 22.995], [8.364, 8.174, 15.821], [10.354, 9.55, 24.489], [3.733, 2.538, 22.99], [9.703, 5.2, 18.463], [8.889, 6.158, 20.849], [8.003, 3.278, 18.295], [4.933, 5.544, 13.987], [6.768, 10.273, 17.106], [6.394, 4.286, 24.096], [9.994, 0.836, 20.278], [8.991, 9.542, 23.009], [2.623, 7.79, 22.713], [8.495, 4.318, 20.006], [3.939, 2.542, 20.71], [4.562, 4.648, 18.313], [0.807, 7.208, 14.15], [9.42, 3.676, 12.504], [9.084, 2.543, 20.804], [2.932, 7.028, 18.465], [9.276, 0.485, 15.53], [2.078, 8.972, 17.465], [4.76, 6.598, 17.093], [8.056, 4.325, 14.03], [2.331, 4.35, 14.294], [6.809, 6.13, 14.442], [2.984, 3.09, 16.084], [9.712, 3.133, 16.831], [0.869, 2.022, 15.631], [6.917, 5.841, 17.292], [7.636, 3.089, 15.72], [6.905, 8.306, 14.145], [4.04, 6.849, 15.063], [2.527, 7.954, 10.764]]}, "structure_after_r2SCAN": {"cell_angstrom": [10.5, 10.5, 30.0], "elements": "O Si O O O O O O Si Si O O O Si O O O Si O O Si O O O Si Si O Si Si Si Si O O O O O O Si Si O Si O Si O O O O O Si Si O O O Si O O O Si O O Si O Si O O Si Si O O O O O Hf O O O Hf O O O O O O O O O Hf O Hf O O O O O O O Hf O O O O O Hf O Hf O O O Hf O Hf Hf Hf O O O Hf O Hf Hf O O O Hf Hf O Hf O Hf O O Hf O O O Hf O Hf Hf Hf O Hf O O Cs O O O O Dy Dy Dy O O Dy Dy O O O Dy O Cs", "tags": "110000110001111101010001101100011000100010010101110001001001010101101000212111222211222212122122111221111212222212121111211221222122111112122111111111111111111111", "positions_angstrom": [[1.094, 4.682, 11.771], [0.679, 1.296, 9.562], [7.84, 9.416, 5.937], [8.157, 5.403, 7.726], [1.144, 0.239, 6.183], [3.814, 4.537, 5.924], [7.949, 9.561, 10.162], [6.316, 0.927, 10.119], [5.002, 1.686, 6.459], [2.759, 5.348, 6.886], [5.724, 2.92, 5.713], [4.817, 1.85, 12.618], [5.532, 8.771, 10.471], [4.282, 0.696, 13.645], [6.092, 4.156, 12.691], [7.535, 7.088, 10.81], [7.448, 3.324, 9.234], [10.222, 3.922, 11.196], [1.737, 1.59, 8.305], [3.056, 10.475, 12.785], [8.158, 5.497, 6.098], [0.932, 2.723, 5.985], [3.029, 6.828, 6.305], [9.451, 4.871, 10.076], [0.223, 0.594, 14.9], [9.995, 9.21, 8.989], [10.003, 8.362, 10.416], [2.176, 3.93, 12.769], [6.322, 9.556, 6.503], [4.019, 7.942, 6.921], [8.679, 4.283, 8.776], [5.276, 5.963, 10.261], [8.399, 8.614, 12.693], [1.177, 5.092, 6.785], [6.14, 9.698, 8.12], [0.122, 8.522, 5.94], [1.985, 2.359, 12.49], [4.744, 5.787, 8.783], [5.435, 4.437, 6.168], [9.903, 0.354, 9.038], [5.931, 7.256, 11.042], [5.652, 0.36, 5.842], [0.051, 3.935, 6.563], [5.294, 7.232, 12.492], [9.838, 3.474, 7.958], [5.106, 3.169, 10.326], [8.956, 8.503, 7.976], [1.454, 0.44, 10.745], [1.709, 0.789, 12.339], [6.13, 2.359, 9.379], [4.578, 7.365, 8.357], [5.369, 8.294, 6.089], [9.338, 4.465, 5.609], [8.511, 8.376, 11.144], [8.583, 6.984, 5.698], [2.973, 9.179, 6.83], [0.17, 2.614, 10.314], [1.333, 9.26, 6.787], [5.412, 1.902, 8.004], [3.686, 4.316, 12.176], [9.041, 8.372, 6.354], [5.38, 10.171, 14.226], [1.845, 1.586, 6.686], [9.271, 5.139, 15.536], [5.596, 4.886, 7.73], [4.986, 3.3, 11.941], [6.446, 9.879, 9.696], [3.397, 1.702, 6.276], [0.475, 0.343, 13.263], [3.217, 5.222, 8.469], [0.969, 8.95, 8.344], [6.674, 5.241, 5.469], [6.111, 7.944, 23.801], [9.361, 0.874, 18.041], [10.068, 6.206, 24.174], [4.157, 8.956, 16.792], [6.333, 3.773, 17.036], [4.817, 4.527, 15.657], [2.01, 9.702, 24.222], [4.814, 9.693, 24.171], [2.328, 4.446, 22.398], [10.109, 4.457, 22.211], [8.814, 8.295, 18.139], [1.1, 3.954, 17.252], [2.01, 6.196, 24.215], [7.584, 0.947, 22.41], [6.11, 0.945, 23.798], [7.256, 9.698, 24.227], [4.362, 4.474, 19.981], [10.115, 0.949, 22.214], [5.009, 2.283, 17.231], [10.06, 2.709, 24.165], [2.334, 0.947, 22.406], [1.037, 1.508, 19.77], [4.865, 7.939, 22.212], [7.587, 7.952, 22.416], [8.568, 9.939, 16.822], [3.092, 0.582, 17.879], [8.949, 9.701, 20.557], [4.857, 4.443, 22.205], [2.004, 2.701, 24.216], [3.718, 1.347, 15.022], [4.809, 0.322, 16.542], [0.927, 9.035, 19.303], [2.849, 0.964, 19.814], [10.117, 7.963, 22.222], [0.471, 7.069, 16.843], [7.581, 4.453, 22.404], [3.448, 6.196, 22.688], [7.251, 2.698, 24.216], [8.699, 6.202, 22.7], [0.86, 4.45, 23.794], [8.671, 6.579, 16.804], [4.863, 0.94, 22.21], [3.281, 9.645, 20.528], [4.813, 6.189, 24.166], [2.411, 7.825, 20.166], [0.701, 9.755, 15.666], [9.666, 7.904, 19.941], [1.083, 5.751, 18.112], [4.809, 2.697, 24.163], [0.822, 6.57, 20.023], [6.234, 4.424, 19.455], [0.866, 7.952, 23.804], [0.861, 0.95, 23.799], [3.575, 6.201, 20.575], [3.45, 9.697, 22.693], [7.256, 6.194, 24.225], [8.694, 2.702, 22.691], [8.32, 8.234, 15.6], [10.066, 9.71, 24.185], [3.444, 2.697, 22.686], [9.536, 5.508, 18.403], [8.523, 6.329, 20.577], [8.085, 3.431, 18.017], [4.784, 5.577, 13.952], [6.696, 10.346, 16.869], [6.106, 4.446, 23.793], [9.691, 0.994, 20.009], [8.703, 9.702, 22.705], [2.335, 7.949, 22.409], [8.208, 4.477, 19.746], [3.6, 2.698, 20.447], [3.678, 4.78, 18.113], [0.572, 7.231, 14.026], [9.305, 3.63, 12.436], [8.773, 2.702, 20.524], [2.734, 7.23, 18.243], [9.138, 0.72, 15.274], [1.928, 9.1, 17.282], [4.554, 6.697, 16.976], [7.946, 4.419, 13.924], [2.342, 4.401, 14.273], [6.673, 6.185, 14.36], [2.903, 3.188, 16.229], [9.629, 2.994, 16.529], [0.895, 1.965, 15.419], [6.751, 5.94, 17.192], [7.436, 3.132, 15.526], [6.741, 8.365, 14.114], [3.927, 6.978, 14.926], [2.522, 7.926, 10.873]]}, "notes_on_the_results": {"known_limit": "Where our DFT code holds a lanthanide's 4f shell in the core, it uses pslibrary's PAW files with an added f projector. That projector was set by agreement with VASP, so a repeat in VASP isn't wholly independent. "}, "run_times": ["melt and quench of 2 cells with the learned potential PET-MAD, 64 runs (162 atoms): 1,912 to 5,877 s each on 4 vCPUs (AMD EPYC, Intel Xeon).", "r²SCAN relaxation in our DFT code, 126 runs (162 atoms): 134 to 1,678 s each on 16 vCPUs (AMD EPYC, Intel Xeon).", "HSE06 single point in our DFT code, 4 runs (162 atoms): 499 to 772 s each on 16 vCPUs (AMD EPYC)."]}